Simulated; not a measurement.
{"formula": "YVFe10Co", "space_group": "Imm2", "property": "orbital make-up of the electronic states", "method": {"name": "r²SCAN, with Löwdin's projections of the states", "program": "our DFT code", "known_error": "In our tests on 61 crystals, our DFT code and VASP agreed within 0.05 eV on a centre and 1 point on a share nine times in ten, but another choice of orbitals often changes a share by 10 to 60% of itself, and typically moves a centre by 0.1 eV, or by 0.3 for an early metal's d and 0.7 for a metal's p."}, "notes": ["Our DFT code projects the states on free atoms' orbitals, made orthogonal by Löwdin's method, and our own script averages over energy, so counts and shares are approximate.", "A shell's centre is the mean energy of the middle 80% of its filled states, over all its element's atoms, and its marks are the means around their 10% and 90% points. Its count includes its share of the bonds, so a formally empty shell has one too.", "Energies are from the Fermi level, and states are counted down to −12 eV, or −17 for Y 4d and V 3d. A shell may have gaps between its marks, so its centre is a mean and needn't be a level. Weight in a distant band can pull a mark far out, and the centre too.", "Densities of states are of both spins, and are converged to about 5%, except beside narrow peaks and in dips. Those at the Fermi level are averaged over about 0.1 eV, so beside a steep edge they take in its tail.", "The rest of the states lies in shells that aren't named, such as most elements' outer s, or in no orbital, as between the atoms. Most metals' empty p shells aren't projected on, so their neighbours' counts and shares take in part of that weight.", "The d shell of Y is wide enough to take in part of the neighbours' states, so its weight in the filled states and at the Fermi level can be too high.", "The remaining notes are on the crystal's structure and ground state.", "r²SCAN puts the magnetic metals Cr, Fe and Co too low in energy beside many of their compounds, so one that has been made can seem unstable, most of all where that element is among its competing phases.", "r²SCAN can give a metal moments that are too large, or that the real one lacks, and can choose the wrong order."], "values": {"filled_shells": {"Y 4d": {"electrons_per_atom": 2.4, "centre_eV": -2.4, "lower_mark_eV": -4.9, "upper_mark_eV": -0.6}, "V 3d": {"electrons_per_atom": 3.9, "centre_eV": -2.23, "lower_mark_eV": -4.0, "upper_mark_eV": -0.8}, "Fe 3d": {"electrons_per_atom": 6.7, "centre_eV": -2.55, "lower_mark_eV": -4.4, "upper_mark_eV": -0.9}, "Co 3d": {"electrons_per_atom": 7.8, "centre_eV": -2.5, "lower_mark_eV": -4.4, "upper_mark_eV": -1.1}}, "states_at_the_fermi_level_per_eV_per_atom": 0.47, "mean_states_per_eV_per_atom_in_ranges_from_the_fermi_level": {"−1.5 to 0 eV": 1.18, "−0.3 to 0 eV": 0.55, "0 to 0.3 eV": 0.39, "0 to 1.5 eV": 0.75}, "shares_at_the_fermi_level_percent": {"Fe 3d": 64, "V 3d": 7, "Co 3d": 6, "Y 4d": 4, "the rest": 19}, "states_at_the_fermi_level_per_eV_per_atom_of_its_element": {"Y 4d": 0.24, "V 3d": 0.44, "Fe 3d": 0.39, "Co 3d": 0.38}}, "structure": {"cell": {"a": 4.81, "b": 8.322, "c": 8.576}, "sites": [["Y", "2a", 0, 0, 0], ["V", "2a", 0, 0, 0.3706], ["Fe", "2a", 0, 0, 0.6422], ["Fe", "2b", 0, 0.5, 0.7361], ["Fe", "4d", 0, 0.294, 0.5081], ["Fe", "4d", 0, 0.3565, 0.0069], ["Fe", "8e", 0.2509, 0.2532, 0.2551], ["Co", "2b", 0, 0.5, 0.2727]], "relaxed_in": "r²SCAN", "starting_structure": "a calculated one, made by putting other elements into a structure from the Materials Project or the Crystallography Open Database and relaxing it with the learned potential PET-OMat"}, "ground_state": {"method": "r²SCAN", "program": "our DFT code", "energy_above_hull_meV_per_atom": 38, "magnetic_order": "ferrimagnetic"}, "notes_on_the_results": {"notes": ["Within 1.5 eV of the Fermi level the density of states, per eV and atom and averaged over about 0.1 eV, is highest (1.88) at the lower end of that range. Within 1.5 eV of the Fermi level it is lowest (0.36) at +0.15 eV."]}, "run_times": {"this_property": ["Our DFT code, r²SCAN single point with density of states (13 atoms, 9×9×9 k-mesh, 16×16×16 k-mesh for the density of states, spin-polarised): 6.4 min on 16 vCPUs (AMD EPYC)."]}}